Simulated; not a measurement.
{"reaction": "CoCl2(NH3) → CoCl2 + NH3", "what": "Loss of NH3 from amminedichlorocobalt as a neutral molecule, in the gas", "ligands": {"NH3": "ammine"}, "about": "Each species is calculated as one uncharged molecule in vacuum, in its lowest form found, whatever its form in a real solid, liquid or vapour. Molecules are chosen to fill series, and some have never been made.", "series": ["Loss of NH3 from MCl2(NH3) as a neutral molecule, in the gas", "Loss of L from CoCl2L as a neutral molecule, in the gas"], "method": {"program": "Our DFT code, in Gaussian basis sets, with all electrons and scalar relativity (X2C).", "structures": "Shapes, conformers and spins were searched with the learned potential OrbMol-v2. The lowest few of each spin were then relaxed in PBE0-D3(BJ), which also gave the harmonic vibrations. That used x2c-TZVPPall on C and H, and the energies' basis on other atoms.", "energies": "Single points on those structures, each with a search for lower electronic states, in x2c-TZVPPall (quadruple zeta from K on) with added diffuse functions, and with no counterpoise correction. Open shells are unrestricted, and so is a singlet where that lowers it. Each species has the spin that is lowest in ωB97M-V, which is the main method. ωB97M(2) is a double hybrid. Its second-order term can fail badly for a partly filled d shell, above all in the first row.", "CCSD(T)": "On restricted Hartree–Fock orbitals, in x2c-TZVPPall, plus MP2's change on going to x2c-QZVPPall with added diffuse functions. Hf to Hg instead have cc-pwCVTZ-PP and cc-pwCVQZ-PP, with core potentials. The valence is correlated, with any shells just under it, and the rest is frozen. It isn't extrapolated to a complete basis.", "ωB97M-V in PySCF": "A repeat in a second code, PySCF, on the same structures, in def2-TZVPPD, which has core potentials beyond Kr and otherwise no relativity.", "thermal_terms": "An ideal gas at 1 bar, of rigid rotors with PBE0-D3(BJ)'s unscaled harmonic vibrations. The entropy of modes under about 100 cm⁻¹ is damped by Grimme's formula. Only one conformer counts, so entropies and free energies of floppy molecules are rough. All the methods share these terms, and the spin–orbit shift.", "charges_and_bond_orders": "Intrinsic charges and spin populations come from our DFT code's own form of intrinsic atomic orbitals, and bond orders are Wiberg–Mayer indices in similar orbitals.", "spin_orbit_coupling": "Only degenerate radicals' first-order lowering is counted, from their PBE0 orbitals, or for a free atom from our DFT code's built-in PBE atom."}, "check_against_measurements": "On 25 measured binding enthalpies of neutral ligands (mostly CO on transition metals, and amines and ethers on group 13), ωB97M-V is off by a mean of 13 kJ/mol (12%), and misses the marks that were set beforehand. Its changes between like molecules are 52% off, and 23 of the 27 clear ones have the right sign. The other methods' mean errors are PBE0-D3(BJ) 14% (a miss), r²SCAN-D4 17% (a miss), ωB97M(2) 27% (a miss), CCSD(T) 9.9% on 18. CCSD(T)'s leaves out 2 cases with a free Cu atom or opposed spins, withheld by a rule made after this check showed that such values can be far off.", "check_of_the_search": "Of 139 random reactions that were searched again, with 2.5 times the effort and other random starts, 0 of 263 species and 2 of 32 saddles came out over 4 kJ/mol lower. The largest fall in a barrier was 41 kJ/mol (13%). The reaction enthalpies moved by a mean of 0.1 kJ/mol (0.04%). That leaves out 1 whose repeat hadn't ended.", "products_less_reactants": {"enthalpy_at_298_K_kJ_per_mol": {"ωB97M-V": 100.6, "PBE0-D3(BJ)": 105.3, "r²SCAN-D4": 104.1, "ωB97M(2)": 102.8, "CCSD(T)": 106.2, "ωB97M-V in PySCF": 107.2}, "agreement": "The 6 values agree on its sign. They span 7 kJ/mol, or 7% of ωB97M-V's.", "its_parts_kJ_per_mol": {"ωB97M-V electronic energy": 113.5, "spin–orbit shift": -6.2, "PBE0-D3(BJ) zero-point energy": -10.5, "heating to 298 K": 3.8}, "PBE0-D3(BJ)_entropy_at_298_K_J_per_mol_K": 108, "ωB97M-V_Gibbs_energy_at_1_bar_kJ_per_mol": {"298 K": 68, "500 K": 45, "700 K": 22}, "D3(BJ)_dispersion's_part_of_PBE0's_value_kJ_per_mol": 6.3}, "the_broken_bond_in_PBE0-D3(BJ)": {"ligand": "NH3", "distances_Å": {"Co–N": 2.07}, "bond_order": 0.31, "relaxed_force_constant_N_per_m": 116, "ligand's_intrinsic_charge_e": 0.14, "ligand's_Bader_charge_e": 0.14, "electronic_energy_to_part_the_unrelaxed_fragments_kJ_per_mol": 133, "their_relaxation_afterwards_kJ_per_mol": {"the rest": -15, "the ligand": 0}}, "ceilings_on_the_rate": {"method": "A rough ceiling, as no path was searched: the equilibrium constant, times the rate at which the two products would rejoin if every collision of hard spheres 5 Å across did so, and at most kT/h. A barrier to rejoining, a change of spin or the need to line up makes the real rate lower, perhaps by powers of ten. It's the forward rate alone, in the high-pressure limit, so a small molecule at a reactor's pressure can be far slower, and a surface far faster. The rates aren't checked against measurements, and an error of 10 kJ/mol changes one 8-fold at 300 °C. The methods share their entropies, whose error can be tenfold too, and isn't in the spread.", "200 °C": {"log10_of_the_rate_per_s": {"ωB97M-V": 4.7, "PBE0-D3(BJ)": 4.1, "r²SCAN-D4": 4.3, "ωB97M(2)": 4.4, "CCSD(T)": 4.0}, "spread_across_methods_in_powers_of_ten": 0.6, "in_ωB97M-V": {"set_by": "the products' parting", "ΔH_kJ_per_mol": 101, "log10_of_the_prefactor_of_exp(−ΔH/RT)_per_s": 15.8}}, "300 °C": {"log10_of_the_rate_per_s": {"ωB97M-V": 6.6, "PBE0-D3(BJ)": 6.2, "r²SCAN-D4": 6.3, "ωB97M(2)": 6.4, "CCSD(T)": 6.1}, "spread_across_methods_in_powers_of_ten": 0.5, "in_ωB97M-V": {"set_by": "the products' parting", "ΔH_kJ_per_mol": 100, "log10_of_the_prefactor_of_exp(−ΔH/RT)_per_s": 15.7}}, "400 °C": {"log10_of_the_rate_per_s": {"ωB97M-V": 8.0, "PBE0-D3(BJ)": 7.6, "r²SCAN-D4": 7.7, "ωB97M(2)": 7.8, "CCSD(T)": 7.5}, "spread_across_methods_in_powers_of_ten": 0.4, "in_ωB97M-V": {"set_by": "the products' parting", "ΔH_kJ_per_mol": 100, "log10_of_the_prefactor_of_exp(−ΔH/RT)_per_s": 15.7}}}, "species": [{"species": "CoCl2(NH3)", "name": "amminedichlorocobalt", "formula": "H3Cl2CoN", "spin": "quartet", "⟨S²⟩_in_ωB97M-V": 3.759, "spins_tried": ["doublet", "quartet"], "electronic_energies_of_other_low_spins_over_this_one_kJ_per_mol": {"broken-symmetry doublet (a mixture of spins, with ⟨S²⟩ = 1.25 in ωB97M-V)": {"ωB97M-V": 75.8, "PBE0-D3(BJ)": 76.3, "r²SCAN-D4": 52.3, "ωB97M(2)": 58.7}}, "starts_relaxed": {"by the learned potential": 46, "by DFT, until clearly higher": 10}, "in_PBE0-D3(BJ)": {"bonds_to_the_centre": [{"ligand": "Cl", "count": 1, "distances_Å": {"Co–Cl": 2.14}, "bond_order": 0.58, "relaxed_force_constant_N_per_m": 195, "ligand's_intrinsic_charge_e": -0.65}, {"ligand": "Cl", "count": 1, "distances_Å": {"Co–Cl": 2.152}, "bond_order": 0.55, "relaxed_force_constant_N_per_m": 201, "ligand's_intrinsic_charge_e": -0.67}, {"ligand": "NH3", "count": 1, "distances_Å": {"Co–N": 2.07}, "bond_order": 0.31, "relaxed_force_constant_N_per_m": 116, "ligand's_intrinsic_charge_e": 0.14}], "angles_degrees": {"Cl–Co–Cl": [152], "Cl–Co–N": [101, 107]}, "centre's_charge_e": {"intrinsic": 1.18, "Bader": 1.17}, "centre's_intrinsic_spin_population": 2.71, "dipole_moment_D": 5.87, "highest_filled_level_eV": -7.62, "orbital_gap_eV": 4.98, "zero_point_energy_kJ_per_mol": 107.3, "entropy_at_298_K_J_per_mol_K": 371, "strongest_harmonic_infrared_bands_[cm⁻¹,km/mol]": [[445, 98], [613, 54], [1223, 161], [1652, 52], [3609, 44]], "atoms_Å": "Co 0.000 0.000 0.000; Cl -0.983 0.226 -1.888; Cl 1.653 0.324 1.339; N -1.265 -1.104 1.210; H -2.123 -1.355 0.732; H -0.811 -1.957 1.519; H -1.508 -0.581 2.045"}}, {"species": "CoCl2", "name": "cobalt dichloride", "formula": "Cl2Co", "spin": "quartet", "⟨S²⟩_in_ωB97M-V": 3.762, "spins_tried": ["doublet", "quartet"], "starts_relaxed": {"by the learned potential": 14, "by DFT, until clearly higher": 7}, "in_PBE0-D3(BJ)": {"bonds_to_the_centre": [{"ligand": "Cl", "count": 2, "distances_Å": {"Co–Cl": 2.078}, "bond_order": 0.7, "relaxed_force_constant_N_per_m": 259, "ligand's_intrinsic_charge_e": -0.57}], "angles_degrees": {"Cl–Co–Cl": [180]}, "centre's_charge_e": {"intrinsic": 1.14, "Bader": 1.13}, "centre's_intrinsic_spin_population": 2.72, "dipole_moment_D": 0.0, "highest_filled_level_eV": -8.91, "orbital_gap_eV": 5.1, "zero_point_energy_kJ_per_mol": 6.2, "entropy_at_298_K_J_per_mol_K": 286, "strongest_harmonic_infrared_bands_[cm⁻¹,km/mol]": [[517, 136]], "atoms_Å": "Co 0.000 0.000 0.000; Cl 1.914 -0.269 0.765; Cl -1.914 0.269 -0.765"}}, {"species": "NH3", "name": "ammonia", "formula": "H3N", "smiles": "N", "spin": "singlet"}], "run_times": ["search over shapes, conformers and spins, with the learned potential OrbMol-v2, 3 runs (3 to 7 atoms): 10 to 50 s each on 4 vCPUs (AMD EPYC).", "PBE0-D3(BJ) relaxations and vibrations, in our DFT code, 3 runs (3 to 7 atoms): 7 to 2,142 s each on 4 vCPUs (AMD EPYC).", "single points in four functionals, with PBE0's charges and bond orders, in our DFT code, 4 runs (3 to 7 atoms): 15 to 163 s each on 4 vCPUs (AMD EPYC).", "CCSD(T) in a triple-zeta basis, and MP2 in a quadruple-zeta one, in our DFT code (7 atoms): 999 s on 8 vCPUs (AMD EPYC).", "CCSD(T) in a triple-zeta basis, and MP2 in a quadruple-zeta one, in our DFT code, 2 runs (3 to 4 atoms): 3 to 91 s each on 4 vCPUs (AMD EPYC).", "PBE0-D3(BJ) single points of the two unrelaxed fragments, in our DFT code (3 atoms): 12 s on 4 vCPUs (AMD EPYC)."]}